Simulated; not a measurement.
{"formula": "KFe2Al3Si2O10(OH)2", "space_group": "P1", "property": "electric field gradients and quadrupole couplings", "method": {"name": "r²SCAN+U (U = 2.5 eV on Fe)", "program": "dft", "known_error": "In our tests on 74 crystals, none a known magnet or with a U, 83 quadrupole couplings lay typically 10% from the measured ones, but small ones can be far off, and in four salts with nearly degenerate d orbitals Fe's Mössbauer splittings were mostly 1.6 to 3 times too large."}, "notes": ["The gradients are for atoms at rest. Vzz is the tensor's principal value of largest size. A coupling is the size of eQVzz/h, for the isotope's tabulated quadrupole moment Q (Stone, IAEA, INDC(NDS)-0833, 2021). A site's number counts its element's sites in the structure's order.", "The gradients are those of the magnetic state, whose order, uneven filling of the orbitals or slight distortion can give a site a gradient or an asymmetry that the structure's symmetry forbids. Where it makes a site's atoms differ, the largest is given. An NQR line leaves out the hyperfine field of that order, which would split it.", "Our tests had no ²H. Where water or a CH₃, NH₃ or NH₄ group turns, a measured coupling is an average, and can be far smaller.", "The remaining notes are on the crystal's structure and ground state.", "In our tests on oxides, the gap in r²SCAN with a U missed measured ones by 0.5 eV on average, and was about as often too wide as too narrow.", "r²SCAN+U can choose the wrong magnetic order, or give one to a crystal that really has none."], "caution": "Some of these results are doubtful; see the notes after them.", "values": {"sites": {"K": {"Vzz_1e21_V_per_m2": 0.22, "asymmetry": 0.51, "isotope": "39K", "quadrupole_coupling_size_MHz": 0.327, "highest_NQR_line_MHz": 0.17}, "Fe1": {"Vzz_1e21_V_per_m2": 17.3, "asymmetry": 0.42}, "Fe2": {"Vzz_1e21_V_per_m2": 15.3, "asymmetry": 0.35}, "Al1": {"Vzz_1e21_V_per_m2": 0.91, "asymmetry": 0.18, "Vzz_axis": "towards a neighbouring O", "isotope": "27Al", "quadrupole_coupling_size_MHz": 3.22, "highest_NQR_line_MHz": 0.959}, "Al2": {"Vzz_1e21_V_per_m2": 0.91, "asymmetry": 0.21, "Vzz_axis": "at 77° to its shortest bond (to O)", "isotope": "27Al", "quadrupole_coupling_size_MHz": 3.24, "highest_NQR_line_MHz": 0.964}, "Al3": {"Vzz_1e21_V_per_m2": -0.77, "asymmetry": 0.62, "Vzz_axis": "towards a neighbouring O", "isotope": "27Al", "quadrupole_coupling_size_MHz": 2.72, "highest_NQR_line_MHz": 0.768}, "H1": {"Vzz_1e21_V_per_m2": 4.44, "asymmetry": 0.02, "isotope": "2H", "quadrupole_coupling_size_MHz": 0.307, "highest_NQR_line_MHz": 0.231}, "H2": {"Vzz_1e21_V_per_m2": 4.41, "asymmetry": 0.01, "isotope": "2H", "quadrupole_coupling_size_MHz": 0.305, "highest_NQR_line_MHz": 0.229}, "Si1": {"Vzz_1e21_V_per_m2": 1.67, "asymmetry": 0.04}, "Si2": {"Vzz_1e21_V_per_m2": 1.74, "asymmetry": 0.06}, "O1": {"Vzz_1e21_V_per_m2": 6.0, "asymmetry": 0.3, "isotope": "17O", "quadrupole_coupling_size_MHz": 3.71, "highest_NQR_line_MHz": 1.09}, "O2": {"Vzz_1e21_V_per_m2": 12.1, "asymmetry": 0.21, "isotope": "17O", "quadrupole_coupling_size_MHz": 7.52, "highest_NQR_line_MHz": 2.23}, "O3": {"Vzz_1e21_V_per_m2": -1.23, "asymmetry": 0.49, "isotope": "17O", "quadrupole_coupling_size_MHz": 0.76, "highest_NQR_line_MHz": 0.219}, "O4": {"Vzz_1e21_V_per_m2": 5.99, "asymmetry": 0.3, "isotope": "17O", "quadrupole_coupling_size_MHz": 3.71, "highest_NQR_line_MHz": 1.09}, "O5": {"Vzz_1e21_V_per_m2": 5.94, "asymmetry": 0.28, "isotope": "17O", "quadrupole_coupling_size_MHz": 3.68, "highest_NQR_line_MHz": 1.09}, "O6": {"Vzz_1e21_V_per_m2": 4.69, "asymmetry": 0.4, "isotope": "17O", "quadrupole_coupling_size_MHz": 2.9, "highest_NQR_line_MHz": 0.845}, "O7": {"Vzz_1e21_V_per_m2": 5.96, "asymmetry": 0.28, "isotope": "17O", "quadrupole_coupling_size_MHz": 3.69, "highest_NQR_line_MHz": 1.09}, "O8": {"Vzz_1e21_V_per_m2": 4.8, "asymmetry": 0.39, "isotope": "17O", "quadrupole_coupling_size_MHz": 2.97, "highest_NQR_line_MHz": 0.866}, "O9": {"Vzz_1e21_V_per_m2": 5.66, "asymmetry": 0.29, "isotope": "17O", "quadrupole_coupling_size_MHz": 3.5, "highest_NQR_line_MHz": 1.03}, "O10": {"Vzz_1e21_V_per_m2": -1.41, "asymmetry": 0.89, "isotope": "17O", "quadrupole_coupling_size_MHz": 0.874, "highest_NQR_line_MHz": 0.235}, "O11": {"Vzz_1e21_V_per_m2": 12.1, "asymmetry": 0.19, "isotope": "17O", "quadrupole_coupling_size_MHz": 7.49, "highest_NQR_line_MHz": 2.23}, "O12": {"Vzz_1e21_V_per_m2": 5.6, "asymmetry": 0.3, "isotope": "17O", "quadrupole_coupling_size_MHz": 3.46, "highest_NQR_line_MHz": 1.02}}}, "structure": {"cell": {"a": 5.332, "b": 5.353, "c": 10.301, "alpha": 95.74, "beta": 94.93, "gamma": 119.83}, "sites": [["K", "1a", 0.0051, -0.0028, 0.0002], ["Fe", "1a", 0.158, 0.832, 0.5018], ["Fe", "1a", 0.4923, 0.5047, 0.4992], ["Al", "1a", 0.2558, 0.5903, 0.7724], ["Al", "1a", 0.7361, 0.4061, 0.228], ["Al", "1a", 0.823, 0.1773, 0.4996], ["H", "1a", 0.0543, 0.0889, 0.3055], ["H", "1a", 0.8942, 0.9546, 0.6938], ["Si", "1a", 0.4108, 0.7529, 0.2268], ["Si", "1a", 0.5986, 0.2601, 0.7741], ["O", "1a", 0.0698, 0.6479, 0.1819], ["O", "1a", 0.0883, 0.1243, 0.4005], ["O", "1a", 0.169, 0.5092, 0.5975], ["O", "1a", 0.3746, 0.9582, 0.822], ["O", "1a", 0.4715, 0.4931, 0.1787], ["O", "1a", 0.4902, 0.838, 0.3911], ["O", "1a", 0.528, 0.5131, 0.8213], ["O", "1a", 0.5607, 0.2033, 0.6097], ["O", "1a", 0.6199, 0.0426, 0.1659], ["O", "1a", 0.7798, 0.4348, 0.4023], ["O", "1a", 0.858, 0.9103, 0.5989], ["O", "1a", 0.9341, 0.3626, 0.8322]], "relaxed_in": "r²SCAN+U (U = 2.5 eV on Fe)", "starting_structure": "a calculated one from the Materials Project"}, "ground_state": {"method": "r²SCAN+U", "program": "dft", "energy_above_hull_meV_per_atom": 0, "magnetic_order": "antiferromagnetic"}, "notes_on_the_results": {"notes": ["By Löwdin's projections, Al1's p orbital along the axis of Vzz holds 0.40 electrons, and the two across it 0.40 each on average; Al2's p orbital along the axis of Vzz holds 0.40 electrons, and the two across it 0.40 each on average; Al3's p orbital along the axis of Vzz holds 0.44 electrons, and the two across it 0.43 each on average. These counts move charge from anions to cations, so they compare only between sites with like neighbours, and to about 0.03 electron. In our tests an imbalance of under 0.2 electron followed the gradient poorly.", "Where the asymmetry is near 1, Vzz's sign and axis say little.", "The remaining notes are on the crystal's structure and ground state.", "The electrons with a U may settle in several states, and this is the lowest that a search found in this cell."]}, "run_times": {"this_property": ["r²SCAN+U single point with electric field gradients (44 atoms, 84 k-points, spin-polarised): 1.9 min on 16 vCPUs (Intel Xeon).", "r²SCAN+U single point (44 atoms, 84 k-points, spin-polarised): 2.7 min on 16 vCPUs (Intel Xeon).", "Together these used 73 vCPU-minutes."]}}